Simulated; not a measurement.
{"formula": "RbKSeS", "space_group": "P3m1", "property": "refractive index and optical absorption", "method": {"name": "r²SCAN+rVV10 by independent particles, moved to HSE06's gap, without excitons, local fields, phonons or spin–orbit coupling", "program": "dft", "known_error": "In our tests on 54 crystals with direct gaps over 1.2 eV, it missed the refractive index measured below the gap by 3% on average, while Abbe numbers were about a quarter too high, and absorption near the edge was often only half the measured."}, "notes": ["Local fields, which are strong in a molecule or a molecular ion, would lower the index most along its bonds, and can halve the birefringence.", "The onsets share the error of HSE06's gap. In our tests on 150 semiconductors to which it gave 1 to 4 eV, HSE06 missed the measured gap by 0.3 eV on average, and was up to about 1 eV too narrow in ionic ones.", "The remaining notes are on the crystal's structure and ground state.", "The gap in r²SCAN+rVV10 is typically 20 to 30% too narrow, by our tests."], "caution": "Some of these results are doubtful; see the notes after them.", "structure": {"cell": {"a": 5.155, "c": 5.89}, "sites": [["Rb", "1a", 0, 0, 0], ["K", "1b", "1/3", "2/3", 0.471], ["Se", "1c", "2/3", "1/3", 0.6812], ["S", "1c", "2/3", "1/3", 0.2928]], "relaxed_in": "r²SCAN+rVV10", "starting_structure": "a calculated one from the Alexandria database"}, "values": {"refractive_index_at_long_wavelengths": 1.85, "electronic_permittivity": 3.41, "refractive_index_at_589_nm": 1.91, "refractive_index_at_589_nm_by_polarisation": {"across c": 1.79, "along c": 2.14}, "birefringence_at_long_wavelengths": 0.301, "birefringence_at_589_nm": 0.343, "abbe_number": null, "onset_of_direct_absorption_at_1_per_μm_eV": 2.61, "onset_above_band_gap_eV": 0.58, "onset_of_direct_absorption_at_10_per_μm_eV": 4.33, "direct_absorption_at_589_nm_per_μm": 0, "efficiency_of_an_ideal_solar_cell_0.5_μm_thick_by_direct_absorption_percent": 6.4}, "ground_state": {"method": "r²SCAN+rVV10", "program": "dft", "energy_above_hull_meV_per_atom": 19, "magnetic_order": "none"}, "notes_on_the_results": {"notes": ["Every transition is moved up by 0.75 eV, which makes the least direct gap 2.43 eV, as in HSE06. The band gap in HSE06 is 2.03 eV, and without phonons nothing is absorbed between the two.", "The transition across r²SCAN+rVV10's least direct gap, at A, is weak: its Kane energy 2|p|²/m is 0.26 eV, as a mean over polarisations (0.39 across c and 0.00 along c). That is summed over the 2 transitions within about 0.03 eV of the lowest. The first transition at that point whose mean Kane energy is 1 eV or more lies 2.51 eV higher.", "Some polarisation reaches 1 per μm at 2.48 eV, but from 2.98 to 3.29 eV none does, and only at 3.31 eV do they all. By axis, it is first reached at 2.48 eV across c and 3.30 eV along c. In between, the strongest absorption falls back to 0.79 per μm, at 3.17 eV.", "Up to 9 eV, the mean ε₂, smoothed by 0.1 eV, has peaks of 1.1 at 4.4 eV, 6.0 at 5.5 eV and 6.0 at 7.3 eV.", "The mean index rises by 0.0636 from 656 to 486 nm, for an Abbe number of 14.4, which doesn't count, since the crystal absorbs at or near those wavelengths.", "Sunlight (AM1.5G) offers 13.9 mA/cm² above the band gap of 2.03 eV, of which a film 500 nm thick on a mirror, with no reflection at its front, absorbs 4.1 by direct transitions. With only the radiative loss of a perfect absorber with that gap, a film's efficiency would be 6.4%. With so indirect a gap a real film also absorbs with a phonon's help, as silicon does, and could be far more efficient.", "Spin–orbit coupling, which is left out, narrows the band gap by 0.08 eV, and may move the onsets by as much.", "A weaker band lies below the main absorption, and the onset at 1 per μm may be either's."]}, "run_times": {"this_property": ["HSE06 single point with band energies (4 atoms, 135 k-points, bands at 4 k-points): 32 s on 16 vCPUs (Intel Xeon).", "r²SCAN+rVV10 single point with independent-particle optics (4 atoms, 144 k-points, 44 bands, k·p interpolation between the k-points): 13 s on 4 vCPUs (AMD EPYC).", "r²SCAN+rVV10 single point with independent-particle optics (4 atoms, 144 k-points, 1 k-point for the optics, 9 empty bands): 9 s on 4 vCPUs (AMD EPYC).", "Together these used 10 vCPU-minutes."]}}